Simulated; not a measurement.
{"formula": "Ba2Ni4InSn", "space_group": "P-3m1", "property": "plasma frequency and Fermi velocity", "method": {"name": "r²SCAN", "program": "The DFT code and BoltzTraP2 26.3.1", "known_error": "In our tests on 28 metals, its plasma frequencies missed the measured ones by 13% in the median and were mostly too high, most of all in the magnets Fe and FeSn, at 1.7 and 2.6 times the measured."}, "notes": ["BoltzTraP2 interpolated the bands from 13742 irreducible k-points. The sums over the Fermi surface are at 300 K, without spin–orbit coupling. The plasma frequency is Drude's, unscreened. All electrons are taken to have one mean free path λ, which isn't calculated. Correlations that make electrons heavier are left out."], "values": {"plasma_frequency_eV": 3.84, "rms_fermi_velocity_1e5_m_per_s": 4.3, "resistivity_times_mean_free_path_1e-16_ohm_m2": 15.9, "lowest_plasma_frequency_eV": 0.97, "highest_plasma_frequency_eV": 4.65, "resistivity_times_mean_free_path_along_best_axis_1e-16_ohm_m2": 11.0, "resistivity_times_mean_free_path_along_worst_axis_1e-16_ohm_m2": 147}, "structure": {"cell": {"a": 4.412, "c": 11.063}, "sites": [["Ba", "2d", "1/3", "2/3", 0.2497], ["Ni", "2d", "1/3", "2/3", 0.5266], ["Ni", "2d", "1/3", "2/3", 0.9791], ["In", "1a", 0, 0, 0], ["Sn", "1b", 0, 0, 0.5]], "relaxed_in": "r²SCAN", "starting_structure": "a calculated one from the Open Quantum Materials Database"}, "ground_state": {"method": "r²SCAN", "program": "dft", "energy_above_hull_meV_per_atom": 134, "magnetic_order": "none"}, "notes_on_the_results": {"notes": ["The plasma frequency is 4.65 eV in the ab plane and 0.97 along c, with a root mean square of 3.84. On their own k-mesh, these sums have 0.71 states per eV and atom at the Fermi level.", "The resistivity times λ is 11.0 × 10⁻¹⁶ Ω m² in the ab plane and 147 along c, with a harmonic mean of 15.9."]}, "run_times": {"this_property": ["r²SCAN single point with band energies, 2 runs (8 atoms, 243 k-points): 22 s (bands at 60 k-points) and 31 s (bands at 119 k-points) on 4 vCPUs (AMD EPYC).", "r²SCAN single point with band energies, 25 runs (8 atoms, 243 k-points): from 11 s (bands at 303 k-points) to 33 s (bands at 1,374 k-points) on 16 vCPUs (AMD EPYC), summing to 9.7 min.", "BoltzTraP2, band interpolation and Boltzmann transport, 5 runs (8 atoms, 5 bands): from 4 s (60 irreducible k-points) to 35 s (2,234 irreducible k-points) on 4 vCPUs (AMD EPYC), summing to 64 s.", "BoltzTraP2, band interpolation and Boltzmann transport, 2 runs (8 atoms, 5 bands): 4.2 min (6,341 irreducible k-points) and 16 min (13,742 irreducible k-points) on 32 vCPUs (AMD EPYC).", "Together these used 13 vCPU-hours."]}}